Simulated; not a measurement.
{"formula": "CuSc6Br10", "space_group": "P-1", "property": "relaxed structure and formation energy", "method": {"name": "r²SCAN+rVV10", "program": "dft"}, "notes": ["A learned potential took the relaxation's first steps, and DFT finished it. No distortion of lower symmetry was looked for, except any that an order of spins or orbitals brings, so the crystal may be unstable against one.", "The hull is built from a list of measured and predicted phases of these elements, in the same method. Most of those were relaxed by a learned potential and then loosely by DFT, which in a few left the potential's cell as it was.", "In our tests the cohesive energies of 22 transition metals missed by 0.4 eV per atom on average, and a compound carries its elements' errors in proportion.", "The states at the Fermi level are averaged over about 0.1 eV.", "A label such as Sc1 counts that element's sites, in the structure's order.", "The formation energy is relative to fcc Cu, hcp Sc (ferromagnetic in r²SCAN+rVV10, unlike the real metal; the moments lower that metal by about 40 meV per Sc atom) and solid Br₂.", "Our list of phases has no other structure of this formula, so none was compared."], "structure": {"cell": {"a": 6.712, "b": 8.517, "c": 8.551, "alpha": 107.48, "beta": 97.03, "gamma": 104.79}, "sites": [["Cu", "1a", 0, 0, 0], ["Sc", "2i", 0.0308, 0.7006, 0.9093], ["Sc", "2i", 0.1197, 0.0406, 0.7458], ["Sc", "2i", 0.3684, 0.1343, 0.1752], ["Br", "2i", 0.0888, 0.3695, 0.819], ["Br", "2i", 0.2042, 0.7332, 0.6428], ["Br", "2i", 0.2668, 0.0895, 0.462], ["Br", "2i", 0.358, 0.4551, 0.273], ["Br", "2i", 0.4534, 0.8166, 0.0925]], "relaxed_in": "r²SCAN+rVV10", "before_relaxation": {"source": "a guess, made by putting other elements into another crystal's structure, and relaxing or resizing it with learned potentials", "space_group": "P-1", "cell": {"a": 6.818, "b": 8.654, "c": 8.686, "alpha": 107.11, "beta": 96.66, "gamma": 104.24}, "sites": [["Cu", "1a", 0, 0, 0], ["Sc", "2i", 0.0328, 0.7054, 0.9112], ["Sc", "2i", 0.121, 0.0459, 0.7515], ["Sc", "2i", 0.3593, 0.1308, 0.1738], ["Br", "2i", 0.0886, 0.3715, 0.8243], ["Br", "2i", 0.2181, 0.7452, 0.6537], ["Br", "2i", 0.2542, 0.0856, 0.4579], ["Br", "2i", 0.3432, 0.4451, 0.2735], ["Br", "2i", 0.456, 0.8188, 0.0898]]}}, "values": {"formation_energy_eV_per_atom": -1.603, "energy_above_hull_meV_per_atom": 0, "cohesive_energy_eV_per_atom": 4.21, "band_gap_eV": 0.0, "states_at_fermi_level_per_eV_per_atom": 0.41, "unenhanced_sommerfeld_coefficient_mJ_per_K2_per_mol_of_atoms": 0.97, "density_g_per_cm3": 4.27, "volume_Å3_per_atom": 25.89, "magnetic_order": "none", "dimensions_of_bonding": 3, "is_polar": false, "nearest_neighbours_Å": {"Cu–Sc": 2.5, "Sc–Br": 2.63}, "neighbours": {"Cu": "6 Sc (4 at 2.50 and 2 at 2.51 Å) [octahedron, angles 86 to 94°]", "Sc1": "1 Cu at 2.50 Å, 5 Br at 2.64 to 2.83 Å and 3 Sc (1 at 3.43, 1 at 3.53 and 1 at 3.54 Å)", "Sc2": "1 Cu at 2.50 Å, 5 Br at 2.71 to 2.83 Å and 4 Sc at 3.47 to 3.60 Å", "Sc3": "1 Cu at 2.51 Å, 5 Br at 2.63 to 2.85 Å and 2 Sc at 3.43 and 3.47 Å", "Br1, Br2 and Br3": "3 Sc at 2.71 to 2.85 Å", "Br4": "2 Sc at 2.63 and 2.64 Å (81° apart)", "Br5": "4 Sc (2 at 2.80, 1 at 2.81 and 1 at 2.83 Å)"}, "lowest_mixture_of_other_formulas": [{"formula": "ScBr2", "space_group": "R3m", "share_of_atoms": 0.882, "formation_energy_eV_per_atom": -1.782, "structure_is_from": "Alexandria"}, {"formula": "ScCu", "space_group": "Pm-3m", "share_of_atoms": 0.118, "formation_energy_eV_per_atom": -0.264, "structure_is_from": "the Materials Project"}], "energy_above_that_mixture_meV_per_atom": 0}, "notes_on_the_results": {"notes": ["Through its 5 Br, Sc1 shares edges with 2 Sc, and corners with 6 Sc (Sc–Br–Sc 80 to 175°). Through its 5 Br, Sc2 shares edges with 2 Sc, and corners with 7 Sc (Sc–Br–Sc 79 to 175°). Through its 5 Br, Sc3 shares edges with 3 Sc, and corners with 5 Sc (Sc–Br–Sc 79 to 174°). That count leaves out Cu.", "No lower state came from starting with parallel spins.", "Its Fermi level lies about 0.3 eV above a gap of about 0.4 eV, with 1 electron between them for every 17 atoms."], "on_the_method": {"known_error": "On compounds with a large volume per atom in our tests, it missed measured formation enthalpies by 0.06 eV per atom and volumes by 1.7% on average. Its competing phases and elements may have used any of our builds. Put on one zero, their energies agreed within 0.13 meV per atom in nine of ten, but about one magnetic run in fifty ended in another state."}}, "run_times": {"relaxation_and_ground_state": ["The learned potential PET-MAD, first guess at the structure, which DFT may not use (17 atoms): 9 s on 4 vCPUs (Intel Xeon).", "r²SCAN+rVV10 single point, 5 runs (17 atoms): from 6 s (48 k-points, light settings) to 38 s (240 k-points) on 16 vCPUs, summing to 95 s.", "r²SCAN+rVV10 relaxation (17 atoms, 96 k-points, 5 steps): 27 s on 16 vCPUs (Intel Xeon).", "r²SCAN+rVV10 single point with band energies (17 atoms, 120 k-points, bands at 294 k-points): 58 s on 16 vCPUs (Intel Xeon).", "Together these used 49 vCPU-minutes."]}}